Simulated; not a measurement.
{"formula": "CdSiAs2", "space_group": "I-42d", "property": "the gap's shift by zero-point motion and by warming, and its slope", "method": {"name": "the gap with temperature, starting from the crystal as relaxed in r²SCAN", "program": "VASP 6.6.1; our DFT code; the learned potential PET-OMAD; the learned potential PET-MAD", "settings": {"functional": "r2SCAN"}, "run_in": "r²SCAN", "by_quantity": ["band gap: r²SCAN's gap plus its shift to 300 K, by r²SCAN's harmonic phonons, and in part a learned potential's expansion of a structure that it relaxed and DFT didn't", "slope of the gap with temperature, zero-point shift of the gap: r²SCAN's harmonic phonons, and in part a learned potential's expansion of a structure that it relaxed and DFT didn't"], "in_general": "Second-order perturbation theory (Allen, Heine and Cardona, non-adiabatic) shifts the ground state's band edges by PBEsol's or r²SCAN's harmonic phonons, corrected for long polar waves. Thermal expansion comes from a learned potential, which relaxes the crystal itself, and its effect from the ground state's method. Anharmonicity, spin–orbit coupling and excitons are omitted. PBE's zero-point shifts mostly lie within 25% of measured ones (Miglio and others, 2020), and slopes are usually too gentle. A run that names no functional takes r²SCAN where the tool allows that for the crystal, and otherwise PBEsol. In our tests on 15 crystals, r²SCAN's zero-point shifts were 40% over measured ones at the median. PBEsol's shifts are ABINIT's or Quantum ESPRESSO 7.5's, with our own pseudopotentials. r²SCAN's are VASP's, from displaced supercells. Our scripts join the sums and work out α, the expansion, supercells' force constants and, outside ABINIT, the longest waves."}, "caution": "Some of these results are doubtful; see the notes after them.", "values": {"zero-point_shift_of_the_gap_with_r²SCAN's_phonons_in_meV": -73, "shift_of_the_gap_at_300_K_from_the_static_crystal's_with_r²SCAN's_phonons_in_meV": -161, "change_of_the_gap_with_temperature_near_300_K_with_r²SCAN's_phonons_in_meV/K": -0.432, "change_of_the_gap_with_temperature_near_300_K_at_a_fixed_lattice_with_r²SCAN's_phonons_in_meV/K": -0.206, "zero-point_shift_of_the_gap_at_a_fixed_lattice_with_r²SCAN's_phonons_in_meV": -37, "shift_of_the_gap_at_300_K_at_a_fixed_lattice_with_r²SCAN's_phonons_in_meV": -79, "band_gap_at_300_K_with_r²SCAN's_phonons_in_eV": 0.93, "Fröhlich_coupling_α_of_the_more_strongly_coupled_carrier_with_r²SCAN's_phonons": 0.2}, "structure": {"cell": {"a": 5.918, "c": 10.937}, "sites": [["Cd", "4a", 0, 0, 0], ["Si", "4b", 0, 0, 0.5], ["As", "8d", 0.2905, 0.25, 0.125]], "relaxed_in": "r²SCAN", "starting_structure": "a calculated one from the Materials Project"}, "notes_on_the_results": {"notes": ["The gap with temperature, by the non-adiabatic theory of Allen, Heine and Cardona in VASP, with r²SCAN's electrons and harmonic phonons in the ground state's own cell. Between the ground state's band edges this calculation has a gap of 1.07 eV.", "At a fixed lattice, zero-point motion moves the valence edge (at Γ) by +18 meV and the conduction edge (at Γ) by −20, and so the gap by −37. At 300 K these are +32, −47 and −79 meV.", "For comparison, the long-range field of polar phonons alone would bind a hole by 5 meV (α = 0.17, with ⟨√m⟩² = 0.22 electron masses), and an electron by 3 meV (α = 0.1, with ⟨√m⟩² = 0.077 electron masses). That is Fröhlich's αħω, with ε∞ = 11.4, ε₀ = 13.9 and a mean polar phonon of 27 meV. The Born charges and ε∞ are by perturbation theory in our DFT code, with r²SCAN.", "The phonons' mean energy is 24 meV. The atoms' root mean square displacements along one axis at 0 and 300 K are, in pm: Si 4.9 and 8.9; As 4.2 and 9.5; Cd 4.5 and 12.2.", "The thermal expansion is by the quasi-harmonic approximation to first order, in the learned potential PET-OMAD, on a structure that the potential relaxed and DFT didn't. Put on the ground state's own cell, it changes the volume by +0.45% at 0 K and +0.86% at 300 K, by which temperature it has changed a by +0.69% and c by −0.51%. In r²SCAN that moves the gap by −36 and −82 meV, with a slope of −0.226 meV/K near 300 K. A second learned potential, PET-MAD, gives its own expansion, likewise of a structure that it relaxed, by which the gap in r²SCAN moves by −31 and −56 meV, with a slope of −0.141 meV/K. Such potentials' expansions are typically 10 to 20% off measurement, and they often err on which axis expands more.", "In all, the gap lies −73 meV from the static crystal's at 0 K, and −161 meV at 300 K. Near 300 K it changes by −0.432 meV/K: −0.206 by vibrations and −0.226 by expansion. With r²SCAN's static gap of 1.09 eV, that leaves 0.93 eV at 300 K.", "The phonons were calculated in one supercell, of 64 atoms and with one wave vector for its electrons, and interpolated to a mesh of 18×18×18, with a correction for longer polar waves. Halving that mesh moves the shifts at 0 and 300 K by 4 and 1 meV, and the slope by 0.01 meV/K. The interpolation has the atoms' dipoles but not their quadrupoles, which overstates the piezoelectric coupling to sound, and can steepen the gap's fall by a few hundredths of a meV/K."], "on_the_method": {"caveats": ["A second learned potential, PET-MAD, gives its own expansion, likewise of a structure that it relaxed, by which the gap in r²SCAN moves by −31 and −56 meV, with a slope of −0.141 meV/K. Such potentials' expansions are typically 10 to 20% off measurement, and they often err on which axis expands more."]}}, "run_times": {"this_calculation": ["Our DFT code, r²SCAN single point, 8 runs (8 atoms): from 11 s (147 k-points) to 14 s (200 k-points) on 4 vCPUs, summing to 96 s.", "Our DFT code, r²SCAN DFPT permittivity and Born charges with their ground state (8 atoms, 147 k-points, further k-points of its own for the field's response): 89 s on 4 vCPUs (Intel Xeon 6975P-C).", "The learned potential PET-OMAD, relaxation, and quasi-harmonic phonons in supercells (8-atom unit cell): 1.8 min on 4 vCPUs (AMD EPYC).", "Our DFT code, r²SCAN single point with band energies, 7 runs (8 atoms, bands at 37 k-points): from 13 s (75 k-points) to 17 s (147 k-points) on 4 vCPUs, summing to 1.7 min.", "The learned potential PET-MAD, relaxation, and quasi-harmonic phonons in supercells (8-atom unit cell): 2.6 min on 4 vCPUs (AMD EPYC)."]}}